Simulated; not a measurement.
{"series": "Guests put into the same voids of amorphous Cu₅₀Zr₅₀, in which only the guest changes", "guest": "W", "host": "amorphous Cu₅₀Zr₅₀", "what": "One extra W atom, put in turn into each cell's roomiest void and the roomiest that lies 4.5 Å or more from that, and the lowest way that was found out of the place in which it comes to rest. That can be the site of a host atom, which it has pushed away. These are single hops, often uphill or with neighbours moving too, and not a path across the film.", "method": "Plane-wave PAW DFT in our DFT code, in neutral cells at the host's own lattice, with a Gaussian smearing of 0.1 eV and no vibrational terms. r²SCAN relaxed the atoms to about 0.025 eV/Å, and ran climbing-image elastic bands to 0.06, at the one k-point (¼, ¼, ¼) and without the program's default test that a top has only one unstable direction. Its energies are single points with a search for lower electronic states, on a shifted 2×2×2 mesh, with a smooth cutoff centred on 510 eV, and are extrapolated to no smearing. PBEsol and RPBE have the same structures, scaled to the host's volume in that functional, with no relaxation or search of their own, so a very low barrier can come out negative. They start from r²SCAN's state, or for a foreign guest from V to Ni afresh, with a moment on it.", "search": "The learned potential PET-MAD-S 1.6 let the guest fall, up to six times, to any lower state that it found within 2 Å or behind a barrier under 0.3 eV. It then pulled it in up to 16 directions until it rested in a well 2 Å or more away, and relaxed up to six of those paths. r²SCAN ran up to four of the lowest. From r²SCAN's start, another learned potential then made bands to up to 32 points around the guest, and r²SCAN ran up to three of the lowest. Where r²SCAN met a lower start, both searches proposed again from there, for up to six rounds in all. r²SCAN's lowest band from the last start that moves the guest 1.8 Å or more is given, with any that ends in a well preferred.", "definitions": "The solution energy is the cell's with the guest, less the host's and that of an atom of the guest's element. Where the host relaxed to a lower state once the guest was taken out, that state is the reference (host_settled_by_eV). The barrier is the path's top over its start, and the top over the element is the sum of those two. Any settling of the glass along the path counts in its top and end. An element's reference is its crystal, relaxed in each functional: body-centred cubic W. A rate is (kT/h) exp(−barrier/kT), with that prefactor assumed, for a guest that is already at the start. It ignores the hop back, and so is no rate of diffusion. Neighbours lie within 0.45 Å of the sum of the two covalent radii. Charges and volumes are Bader's, and are null where the program warned of unstable basins at or beside the guest, and for Be, whose charges proved erratic. Moments are Hirshfeld's, and in a host that is otherwise no magnet a small one on the cell alone may be an artefact. atoms_near lists those within 3.6 Å of the guest, by their x, y and z from it in Å. band is at the one k-point, and gives each image's distance of the guest from its start in Å, and its energy in eV. Of the other bands, an unfinished one was usually stopped as too high, so its top is no saddle, and one to no well ends under 0.05 eV below its top. band's_warnings are the program's own codes. estimated_change_at_a_relaxed_volume_eV comes from the pressures and the bulk modulus, and isn't included in any value.", "lab_check": "This missed its check. In 16 scored cases in glasses of metals alone, the main method's mean barrier was on average 48% from the measured activation energy of diffusion (Hahn et al., 1987; Dörner and Mehrer, 1991; Sharma et al., 1994; Faupel et al., 2003; Rigoni et al., 2024), and too low in all, where our mark was 20%. So these single hops' barriers and rates shouldn't be taken for those of long-range diffusion. Changes between guests in one glass were off by a mean of 0.18 eV, or 65% of their measured size, and 8 of the 8 over 0.3 eV had the right sign. Ag's mean barrier in CuZr was 32% over a doubtful measurement that we had set aside beforehand. No solution energy was checked.", "known_errors": "Sites differ, so in nitrides and carbides a case's mean solution energy has a standard error of about 0.24 eV (34% of its typical size), and its mean barrier one of 0.23 eV (18%). In other hosts those are 0.16 eV (26%) and 0.18 eV (16%). A missed path leaves a barrier too high, and a missed site leaves a solution energy too high and usually its barrier too low. A settling of the glass that no run exposed counts as binding, and leaves a solution energy too low. The later rounds of the search lowered the first round's top by over 0.1 eV in 161 of 791 voids. In 5% of hops the motion across the top is chiefly the host's, so the barrier of the guest's own step may differ. In 15 cases, a search twice as hard from another seed moved 90 solution energies by a mean of 0.24 eV (31% of their mean size): 22 down and 14 up by over 0.1 eV, and at worst by 2.0. It moved 88 barriers by a mean of 0.29 eV (22% of their mean size): 22 down and 24 up by over 0.1 eV, and at worst by 2.5. It moved those 15 cases' mean barriers by a mean of 0.16 eV (12% of their mean size). Going from the one k-point to the mesh moved 1309 barriers of voids and vacancies by a mean of 0.05 eV (5% of their mean size), and a 3×3×3 mesh then moved 16 voids' barriers by a mean of 0.02 eV (1% of their mean size). VASP's r²SCAN, on the same structures, differed from 23 barriers by a mean of 0.005 eV (0.5% of their mean size). The test of a top's order left 13 voids' barriers unchanged, 12 of them in metallic glasses. Three more, in trial cells of nitrides, gave no comparison, as the repeat found a lower start. No larger cell was tried.", "the_host": {"cells": "3 periodic cells with no surface, chosen from four or five for a low energy and no strong Bragg peak, though so small a cell can be partly ordered or demixed. Learned potentials quenched them from the melt (NEP89, under 1 GPa, at about 1 and 6 K/ps). The learned PET-MAD-S 1.6 annealed each briefly and kept whichever of 530 or more local disturbances, swaps of unlike atoms among them, lowered it, and r²SCAN relaxed it to about zero stress. Such a glass can still settle further, and a deposited film can be more porous, less pure or crystalline.", "atoms_in_a_cell": {"Cu": 50, "Zr": 50}, "in_r²SCAN_without_spin": {"density_g_cm3": 7.39, "one_cell's_rough_bulk_modulus_GPa": 120, "states_at_the_Fermi_level_per_eV_and_atom": 0.82}}, "over_the_voids": {"solution_energy_eV": {"count": 6, "mean": {"r²SCAN": 1.25, "PBEsol": 1.19}, "r²SCAN's_range": [0.97, 1.69], "r²SCAN's_standard_error": 0.1, "methods'_agreement_beyond_0.05_eV": {"on_each_member's_sign": {"agree": 6, "disagree": 0}, "on_each_pair's_order": {"agree": 9, "disagree": 3, "too_close_to_tell": 3}}}, "barrier_eV": {"count": 6, "mean": {"r²SCAN": 0.91, "PBEsol": 0.93, "RPBE": 0.85}, "r²SCAN's_range": [0.65, 1.27], "r²SCAN's_standard_error": 0.1, "methods'_agreement_beyond_0.05_eV": {"on_each_member's_sign": {"agree": 6, "disagree": 0}, "on_each_pair's_order": {"agree": 12, "disagree": 0, "too_close_to_tell": 3}}}, "top_over_the_element_eV": {"count": 6, "mean": {"r²SCAN": 2.16, "PBEsol": 2.12, "RPBE": 2.0}, "r²SCAN's_range": [1.95, 2.34], "r²SCAN's_standard_error": 0.07, "methods'_agreement_beyond_0.05_eV": {"on_each_member's_sign": {"agree": 6, "disagree": 0}, "on_each_pair's_order": {"agree": 8, "disagree": 2, "too_close_to_tell": 5}}}}, "voids": [{"cell": 1, "solution_energy_eV": {"r²SCAN": 1.25, "RPBE": 1.04}, "barrier_eV": {"r²SCAN": 0.7, "PBEsol": 0.6, "RPBE": 0.7}, "top_over_the_element_eV": {"r²SCAN": 1.95, "PBEsol": 1.75, "RPBE": 1.74}, "end_over_start_eV": {"r²SCAN": 0.31, "PBEsol": 0.19, "RPBE": 0.34}, "log10_of_the_hop's_rate_per_s": {"100 °C": {"r²SCAN": 3.5, "PBEsol": 4.8, "RPBE": 3.4, "spread": 1.4}, "400 °C": {"r²SCAN": 7.9, "PBEsol": 8.7, "RPBE": 7.9, "spread": 0.8}}, "in_r²SCAN": {"start's_distance_from_the_void_Å": 0.1, "at_the_start": {"neighbours": {"Cu": {"count": 1, "shortest_Å": 3.0, "mean_Å": 3.0}, "Zr": {"count": 8, "shortest_Å": 2.58, "mean_Å": 2.79}}, "charge_e": -2.21, "volume_Å³": 28.1, "moment_μB": 0.0, "atoms_near": "Zr 2.38 -0.77 0.62; Zr -1.41 2.02 -0.95; Zr -0.17 0.47 2.61; Zr 0.27 -1.98 -1.76; Zr -2.69 -0.76 0.11; Zr 1.62 0.82 -2.22; Zr 1.57 2.35 0.93; Cu -1.28 0.00 -2.71; Zr -0.49 -2.61 1.63"}, "host_atoms_displaced_over_1_Å_at_the_start": {}, "rise_in_the_cell's_pressure_on_insertion_GPa": 1.41, "estimated_change_at_a_relaxed_volume_eV": {"solution_energy": -0.09, "barrier": 0.02}, "at_the_top": {"neighbours": {"Cu": {"count": 4, "shortest_Å": 2.64, "mean_Å": 2.74}, "Zr": {"count": 7, "shortest_Å": 2.45, "mean_Å": 2.9}}, "charge_e": -1.27, "volume_Å³": 23.4, "moment_μB": 0.0, "cell's_moment_μB": 0.8}, "moving_most_across_the_top": "Cu, 2.6 Å from the guest", "at_the_end": {"neighbours": {"Cu": {"count": 6, "shortest_Å": 2.51, "mean_Å": 2.62}, "Zr": {"count": 6, "shortest_Å": 2.7, "mean_Å": 3.05}}, "charge_e": -0.77, "volume_Å³": 21.5, "moment_μB": 0.0}, "jump_Å": 2.97, "neighbours_left_behind": 5, "other_atoms_that_moved_over_1_Å": ["Zr 1.2"], "band": [[0.0, 0.0], [0.3, 0.23], [0.9, 0.56], [1.4, 0.76], [1.9, 0.74], [2.0, 0.75], [2.4, 0.8], [2.8, 0.72], [3.0, 0.62], [3.0, 0.43]], "other_bands'_tops_eV": ["0.80", "0.83", "1.07 (unfinished)", "1.08 (unfinished)", "1.29 (unfinished)"], "moved_with_spin": false, "rise_in_the_cell's_pressure_from_start_to_top_GPa": -0.18}}, {"cell": 1, "took_the_site_of_a_host_atom": "Zr", "solution_energy_eV": {"r²SCAN": 0.97, "PBEsol": 1.07, "RPBE": 1.03}, "barrier_eV": {"r²SCAN": 1.27, "PBEsol": 1.31, "RPBE": 1.14}, "top_over_the_element_eV": {"r²SCAN": 2.24, "PBEsol": 2.38, "RPBE": 2.16}, "end_over_start_eV": {"r²SCAN": -0.17, "PBEsol": -0.34, "RPBE": -0.31}, "log10_of_the_hop's_rate_per_s": {"100 °C": {"r²SCAN": -4.3, "PBEsol": -4.8, "RPBE": -2.4, "spread": 2.4}, "400 °C": {"r²SCAN": 3.6, "PBEsol": 3.3, "RPBE": 4.6, "spread": 1.3}}, "in_r²SCAN": {"start's_distance_from_the_void_Å": 2.1, "at_the_start": {"neighbours": {"Cu": {"count": 6, "shortest_Å": 2.65, "mean_Å": 2.86}, "Zr": {"count": 7, "shortest_Å": 2.73, "mean_Å": 3.04}}, "charge_e": null, "moment_μB": 0.0}, "host_atoms_displaced_over_1_Å_at_the_start": {"Cu": 1, "Zr": 1}, "rise_in_the_cell's_pressure_on_insertion_GPa": 1.25, "estimated_change_at_a_relaxed_volume_eV": {"solution_energy": -0.07, "barrier": -0.08}, "at_the_top": {"neighbours": {"Cu": {"count": 4, "shortest_Å": 2.46, "mean_Å": 2.61}, "Zr": {"count": 7, "shortest_Å": 2.63, "mean_Å": 3.03}}, "charge_e": -0.98, "volume_Å³": 23.0, "moment_μB": 0.0, "atoms_near": "Cu 0.29 -1.78 -1.68; Cu -0.28 2.34 -0.94; Zr 0.60 0.09 2.56; Cu -1.12 1.90 1.45; Zr -2.19 0.00 -1.61; Cu -1.16 -1.92 1.68; Zr 2.83 0.32 -0.03; Zr 1.20 -2.57 0.80; Zr 0.78 0.70 -2.86; Zr -3.12 0.11 1.54; Zr 1.40 3.15 0.80"}, "moving_most_across_the_top": "the guest", "at_the_end": {"neighbours": {"Cu": {"count": 6, "shortest_Å": 2.45, "mean_Å": 2.83}, "Zr": {"count": 6, "shortest_Å": 2.67, "mean_Å": 2.89}}, "charge_e": -0.81, "volume_Å³": 21.5, "moment_μB": 0.0}, "jump_Å": 2.22, "neighbours_left_behind": 5, "other_atoms_that_moved_over_1_Å": ["Cu 2.5", "Zr 2.3", "Cu 1.7", "Cu 1.6"], "band": [[0.0, 0.0], [0.2, 0.27], [0.5, 0.79], [1.1, 1.2], [1.4, 1.08], [1.8, 0.92], [2.0, 0.84], [2.0, 0.59], [2.1, 0.16], [2.2, -0.26], [2.2, -0.37]], "other_bands'_tops_eV": ["1.20", "1.81 (unfinished)", "1.95 (unfinished)", "2.30 (unfinished)"], "moved_with_spin": false, "rise_in_the_cell's_pressure_from_start_to_top_GPa": 0.56}}, {"cell": 2, "solution_energy_eV": {"r²SCAN": 1.25, "PBEsol": 1.14, "RPBE": 1.14}, "end_over_start_eV": {"r²SCAN": 0.44, "PBEsol": 0.47, "RPBE": 0.46}, "log10_of_the_hop's_rate_per_s": {"100 °C": {"r²SCAN": -1.1, "PBEsol": -2.4, "RPBE": -0.4, "spread": 2.0}, "400 °C": {"r²SCAN": 5.4, "PBEsol": 4.7, "RPBE": 5.8, "spread": 1.1}}, "in_r²SCAN": {"start's_distance_from_the_void_Å": 0.7, "at_the_start": {"neighbours": {"Cu": {"count": 4, "shortest_Å": 2.51, "mean_Å": 2.79}, "Zr": {"count": 7, "shortest_Å": 2.57, "mean_Å": 2.9}}, "charge_e": null, "moment_μB": 0.0, "cell's_moment_μB": 1.7}, "host_atoms_displaced_over_1_Å_at_the_start": {}, "rise_in_the_cell's_pressure_on_insertion_GPa": 1.03, "estimated_change_at_a_relaxed_volume_eV": {"solution_energy": -0.05, "barrier": -0.07}, "at_the_top": {"neighbours": {"Cu": {"count": 2, "shortest_Å": 2.58, "mean_Å": 2.58}, "Zr": {"count": 8, "shortest_Å": 2.5, "mean_Å": 2.87}}, "charge_e": -1.59, "volume_Å³": 24.1, "moment_μB": 0.0, "cell's_moment_μB": 1.9, "atoms_near": "Zr -0.21 -1.62 -1.89; Cu -2.31 -1.07 0.39; Cu 2.23 0.90 0.97; Zr 0.09 -0.42 2.57; Zr -0.01 2.50 0.80; Zr 1.64 1.19 -1.96; Zr -1.58 1.27 -2.00; Zr 2.35 -1.74 0.07; Zr -0.51 -3.07 0.91; Zr -2.78 1.24 1.51"}, "moving_most_across_the_top": "Cu, 2.6 Å from the guest", "at_the_end": {"neighbours": {"Cu": {"count": 4, "shortest_Å": 2.61, "mean_Å": 2.95}, "Zr": {"count": 9, "shortest_Å": 2.5, "mean_Å": 3.04}}, "charge_e": null, "moment_μB": 0.0, "cell's_moment_μB": 3.2}, "jump_Å": 2.43, "neighbours_left_behind": 5, "other_atoms_that_moved_over_1_Å": ["Cu 2.6", "Zr 1.4", "Zr 1.1"], "band": [[0.0, 0.0], [0.4, 0.19], [0.9, 0.37], [1.3, 0.53], [1.5, 0.54], [1.9, 0.92], [2.2], [2.3, 1.02], [2.4, 0.73], [2.4, 0.58], [2.4, 0.44]], "other_bands'_tops_eV": ["1.18", "1.28", "1.28", "1.53 (unfinished)", "1.54 (unfinished)"], "moved_with_spin": false, "rise_in_the_cell's_pressure_from_start_to_top_GPa": 0.59}}, {"cell": 2, "took_the_site_of_a_host_atom": "Zr", "doubts": ["Some of these results are doubtful; see the notes after them."], "solution_energy_eV": {"r²SCAN": 1.69, "PBEsol": 1.52, "RPBE": 1.48}, "barrier_eV": {"r²SCAN": 0.65, "PBEsol": 0.59, "RPBE": 0.54}, "top_over_the_element_eV": {"r²SCAN": 2.34, "PBEsol": 2.11, "RPBE": 2.02}, "end_over_start_eV": {"r²SCAN": -0.87, "PBEsol": -0.7, "RPBE": -0.76}, "log10_of_the_hop's_rate_per_s": {"100 °C": {"r²SCAN": 4.1, "PBEsol": 5.0, "RPBE": 5.6, "spread": 1.5}, "400 °C": {"r²SCAN": 8.3, "PBEsol": 8.7, "RPBE": 9.1, "spread": 0.8}}, "in_r²SCAN": {"start's_distance_from_the_void_Å": 2.5, "at_the_start": {"neighbours": {"Cu": {"count": 5, "shortest_Å": 2.67, "mean_Å": 2.95}, "Zr": {"count": 8, "shortest_Å": 2.65, "mean_Å": 3.06}}, "charge_e": null, "moment_μB": 0.0, "cell's_moment_μB": 1.1, "atoms_near": "Zr -1.31 0.15 2.30; Cu 1.62 -2.05 -0.58; Cu 2.72 0.09 -0.20; Zr -1.77 0.97 -1.91; Cu -1.05 -1.64 -2.06; Zr 1.30 2.35 -1.10; Zr 1.10 -0.06 -2.77; Zr 1.56 1.74 1.86; Cu -3.01 0.84 0.47; Zr 1.78 -1.34 2.32; Zr -1.27 2.97 0.65; Cu -3.02 -1.22 -0.75; Cu -0.55 -2.66 2.10"}, "host_atoms_displaced_over_1_Å_at_the_start": {"Cu": 2, "Zr": 1}, "rise_in_the_cell's_pressure_on_insertion_GPa": 1.1, "estimated_change_at_a_relaxed_volume_eV": {"solution_energy": -0.06, "barrier": -0.01}, "at_the_top": {"neighbours": {"Cu": {"count": 5, "shortest_Å": 2.58, "mean_Å": 2.69}, "Zr": {"count": 7, "shortest_Å": 2.6, "mean_Å": 3.04}}, "charge_e": -0.91, "volume_Å³": 21.4, "moment_μB": 0.0, "cell's_moment_μB": 1.4}, "moving_most_across_the_top": "Cu, 6.8 Å from the guest", "at_the_end": {"neighbours": {"Cu": {"count": 2, "shortest_Å": 2.45, "mean_Å": 2.76}, "Zr": {"count": 9, "shortest_Å": 2.69, "mean_Å": 2.96}}, "charge_e": null, "moment_μB": 0.0, "cell's_moment_μB": 2.4}, "jump_Å": 3.39, "neighbours_left_behind": 9, "other_atoms_that_moved_over_1_Å": ["Zr 3.7", "Cu 3.5", "Cu 2.4", "Cu 2.3", "Cu 1.8", "Zr 1.5", "Cu 1.2", "Cu 1.2", "Zr 1.2"], "band": [[0.0, 0.0], [0.6, 0.03], [1.1, 0.28], [1.6, 0.48], [1.8, 0.48], [1.7, 0.65], [1.8, 0.47], [2.3, 0.27], [2.9, -0.15], [3.3, -0.73], [3.4, -0.85]], "other_bands'_tops_eV": ["0.73", "0.75", "0.84 (unfinished)", "0.88 (unfinished)", "1.09 (unfinished)"], "moved_with_spin": false, "rise_in_the_cell's_pressure_from_start_to_top_GPa": 0.1}, "notes_on_the_results": {"doubts": ["The motion across the top is chiefly that of other atoms, so the barrier of the hopping atom's own step may differ."]}}, {"cell": 3, "solution_energy_eV": {"r²SCAN": 1.18, "PBEsol": 1.24, "RPBE": 1.24}, "barrier_eV": {"r²SCAN": 0.8, "PBEsol": 0.87, "RPBE": 0.7}, "top_over_the_element_eV": {"r²SCAN": 1.98, "PBEsol": 2.1, "RPBE": 1.94}, "end_over_start_eV": {"r²SCAN": 0.36, "PBEsol": 0.37, "RPBE": 0.3}, "log10_of_the_hop's_rate_per_s": {"100 °C": {"r²SCAN": 2.1, "PBEsol": 1.2, "RPBE": 3.5, "spread": 2.3}, "400 °C": {"r²SCAN": 7.2, "PBEsol": 6.7, "RPBE": 7.9, "spread": 1.2}}, "in_r²SCAN": {"start's_distance_from_the_void_Å": 1.2, "at_the_start": {"neighbours": {"Cu": {"count": 6, "shortest_Å": 2.47, "mean_Å": 2.83}, "Zr": {"count": 6, "shortest_Å": 2.7, "mean_Å": 2.84}}, "charge_e": null, "moment_μB": 0.0, "cell's_moment_μB": 2.3}, "host_atoms_displaced_over_1_Å_at_the_start": {"Cu": 1}, "rise_in_the_cell's_pressure_on_insertion_GPa": 1.34, "estimated_change_at_a_relaxed_volume_eV": {"solution_energy": -0.08, "barrier": -0.04}, "at_the_top": {"neighbours": {"Cu": {"count": 3, "shortest_Å": 2.52, "mean_Å": 2.75}, "Zr": {"count": 7, "shortest_Å": 2.55, "mean_Å": 2.87}}, "charge_e": -1.4, "volume_Å³": 24.9, "moment_μB": 0.0, "cell's_moment_μB": 0.6}, "moving_most_across_the_top": "Zr, 2.7 Å from the guest", "at_the_end": {"neighbours": {"Cu": {"count": 3, "shortest_Å": 2.64, "mean_Å": 2.95}, "Zr": {"count": 9, "shortest_Å": 2.63, "mean_Å": 3.03}}, "charge_e": -1.4, "volume_Å³": 25.2, "moment_μB": 0.0, "cell's_moment_μB": 2.8}, "jump_Å": 2.46, "neighbours_left_behind": 5, "other_atoms_that_moved_over_1_Å": ["Zr 2.3", "Cu 1.4", "Zr 1.2"], "band": [[0.0, 0.0], [0.3, 0.08], [0.5, 0.17], [0.9, 0.31], [1.2, 0.56], [1.5, 0.81], [1.7, 0.89], [1.9, 0.85], [2.1, 0.64], [2.3, 0.47], [2.5, 0.42]], "other_bands'_tops_eV": ["1.03 (unfinished)", "1.27 (unfinished)", "1.46 (unfinished)", "1.60 (unfinished)"], "moved_with_spin": false, "rise_in_the_cell's_pressure_from_start_to_top_GPa": 0.29}}, {"cell": 3, "solution_energy_eV": {"r²SCAN": 1.16, "PBEsol": 1.01, "RPBE": 0.98}, "barrier_eV": {"PBEsol": 1.11, "RPBE": 1.05}, "top_over_the_element_eV": {"PBEsol": 2.12, "RPBE": 2.03}, "end_over_start_eV": {"PBEsol": 0.66, "RPBE": 0.62}, "log10_of_the_hop's_rate_per_s": {"100 °C": {"r²SCAN": -0.9, "PBEsol": -2.0, "RPBE": -1.3, "spread": 1.1}, "400 °C": {"r²SCAN": 5.5, "PBEsol": 4.9, "RPBE": 5.3, "spread": 0.6}}, "in_r²SCAN": {"start's_distance_from_the_void_Å": 0.9, "at_the_start": {"neighbours": {"Cu": {"count": 3, "shortest_Å": 2.71, "mean_Å": 2.86}, "Zr": {"count": 8, "shortest_Å": 2.53, "mean_Å": 2.9}}, "charge_e": null, "moment_μB": 0.0, "cell's_moment_μB": 1.4, "atoms_near": "Zr 0.32 0.61 -2.43; Zr 0.71 0.82 2.37; Cu -1.00 2.37 -0.86; Zr 0.86 -2.35 1.05; Cu 0.46 -2.05 -1.74; Zr -2.51 0.74 0.82; Zr 2.79 -0.29 -0.39; Zr -2.07 -2.26 -0.33; Zr 1.56 2.70 -0.19; Cu -2.40 0.61 -1.93; Cu -0.86 3.11 1.48; Zr -1.56 -1.63 2.77"}, "host_atoms_displaced_over_1_Å_at_the_start": {}, "estimated_change_at_a_relaxed_volume_eV": {"solution_energy": -0.06, "barrier": 0.0}, "at_the_top": {"neighbours": {"Cu": {"count": 3, "shortest_Å": 2.79, "mean_Å": 3.13}, "Zr": {"count": 7, "shortest_Å": 2.6, "mean_Å": 2.84}}, "charge_e": -1.51, "volume_Å³": 26.0, "moment_μB": 0.0}, "moving_most_across_the_top": "the guest", "at_the_end": {"neighbours": {"Cu": {"count": 3, "shortest_Å": 2.58, "mean_Å": 2.84}, "Zr": {"count": 8, "shortest_Å": 2.42, "mean_Å": 2.9}}, "charge_e": null, "moment_μB": 0.0, "cell's_moment_μB": 0.9}, "jump_Å": 2.47, "neighbours_left_behind": 6, "other_atoms_that_moved_over_1_Å": ["Zr 1.3"], "band": [[0.0, 0.0], [0.2, 0.09], [0.5, 0.24], [0.8, 0.22], [0.9, 0.24], [1.1, 0.43], [1.4, 0.92], [1.8], [2.2, 0.92], [2.4, 0.71], [2.5, 0.67]], "other_bands'_tops_eV": ["1.15", "1.23", "1.23", "1.30 (unfinished)", "1.30 (unfinished)"], "moved_with_spin": false, "rise_in_the_cell's_pressure_from_start_to_top_GPa": -0.03}}], "run_times": ["a search for paths on the learned potential PET-MAD-S 1.6 (101 atoms): 2,359 s on 16 vCPUs (AMD EPYC).", "r²SCAN relaxations and elastic bands in our DFT code, for a guest in a void, 14 runs (101 atoms): 51 to 148 s each on one H100.", "searches for saddles and their ends with a learned potential, and not DFT, 7 runs (101 atoms): 91 to 189 s each on one shared H100.", "searches for lower electronic states, and single points in r²SCAN, PBEsol and RPBE, in our DFT code, 7 runs (100 to 101 atoms): 48 to 309 s each on one H100.", "a search for paths on the learned potential PET-MAD-S 1.6 (101 atoms): 1,568 s on 4 vCPUs (AMD EPYC).", "r²SCAN relaxation of an element's crystal in our DFT code (1 atoms): 9 s on 8 vCPUs (AMD EPYC).", "PBEsol relaxation of an element's crystal in our DFT code (1 atoms): 7 s on 8 vCPUs (AMD EPYC).", "RPBE relaxation of an element's crystal in our DFT code (1 atoms): 8 s on 8 vCPUs (AMD EPYC).", "searches for lower electronic states, and single points in r²SCAN, PBEsol and RPBE, in our DFT code, 2 runs (100 atoms): 63 to 140 s each on one H200."]}